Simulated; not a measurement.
{"formula": "YMoN3", "space_group": "P2_1/m", "property": "phonon spectrum", "method": {"name": "harmonic phonons by finite displacements in r²SCAN", "program": "The DFT code for the forces and phonopy 4.13 for the interpolation, with our own scripts for the force constants and sums", "known_error": "In our tests of r²SCAN on insulators without moments, the highest optical frequency at Γ, without any longitudinal shift, was typically 1.3% from the measured one (91 crystals) and the entropy at 298 K 1.2% (62), with nine in ten within about 6 and 4%, but one soft polar mode was 30% too low."}, "notes": ["The force constants are from frozen waves at 10 distinct wavevectors, on a superlattice that is at least 11 Å across.", "The LO–TO splitting is from Born charges and ε∞ found by perturbation theory with r²SCAN.", "The optical frequencies at Γ are without the shift of the longitudinal modes.", "The sums over the modes are given whether or not the crystal survives to each temperature, and leave out anharmonicity and thermal expansion.", "An instability between the calculated wavevectors could be missed, as could a weak one to a uniform strain.", "The Debye temperature is that of a Debye spectrum with the same mean frequency, and can lie far from the usual one, which rests on the sound waves.", "The dispersion's lines are in the reciprocal axes of the conventional cell, and run from Γ up to the wave that doubles the primitive cell. A point with * is interpolated, which is least sure for the lowest branches, and can make a real mode imaginary. At ζ = 0 the longitudinal modes have their shift for that direction.", "Wavevectors q are in the reciprocal axes of the conventional cell.", "The remaining notes are on the crystal's structure and ground state.", "The gap in r²SCAN is typically 20 to 30% too narrow, by our tests."], "structure": {"cell": {"a": 5.565, "b": 3.661, "c": 8.011, "beta": 109.86}, "sites": [["Y", "2e", 0.2186, 0.25, 0.1839], ["Mo", "2e", 0.1603, 0.25, 0.6749], ["N", "2e", 0.0766, 0.25, 0.8789], ["N", "2e", 0.497, 0.25, 0.7317], ["N", "2e", 0.9938, 0.25, 0.3905]], "relaxed_in": "r²SCAN", "starting_structure": "a calculated one from the Alexandria database"}, "values": {"has_imaginary_modes": false, "highest_frequency_cm-1": 1000, "optical_frequencies_at_gamma_cm-1": [80, 84, 161, 166, 170, 180, 204, 227, 234, 266, 308, 313, 378, 381, 382, 385, 423, 451, 503, 554, 559, 601, 725, 766, 769, 903, 953], "highest_longitudinal_frequency_at_gamma_cm-1": 998, "frequencies_at_zone_boundary_cm-1": {"q = (1/2, 0, 0)": [50, 90, 95, 105, 123, 143, 157, 166, 172, 212, 217, 259, 279, 293, 307, 372, 377, 393, 415, 428, 445, 477, 559, 567, 602, 724, 763, 869, 934, 1000], "q = (0, 0, 1/2)": [59, 59, 67, 69, 124, 125, 142, 172, 184, 217, 232, 242, 262, 312, 345, 368, 379, 385, 393, 402, 470, 482, 565, 602, 654, 724, 770, 816, 945, 948], "q = (1/2, 0, 1/2)": [86, 97, 102, 115, 129, 138, 139, 148, 194, 217, 217, 242, 267, 303, 347, 349, 369, 387, 405, 415, 458, 491, 565, 598, 611, 724, 752, 859, 956, 978], "q = (1/2, 1/2, 0)": [118, 118, 145, 145, 154, 154, 195, 195, 225, 225, 273, 273, 295, 295, 343, 343, 377, 377, 423, 423, 497, 497, 558, 558, 687, 687, 789, 789, 925, 925], "q = (1/2, 1/2, 1/2)": [121, 121, 143, 143, 157, 157, 196, 196, 224, 224, 272, 272, 299, 299, 345, 345, 369, 369, 430, 430, 480, 480, 550, 550, 704, 704, 788, 788, 925, 925], "q = (0, 1/2, 1/2)": [136, 136, 146, 146, 167, 167, 194, 194, 235, 235, 268, 268, 295, 295, 339, 339, 387, 387, 437, 437, 451, 451, 558, 558, 712, 712, 777, 777, 919, 919], "q = (0, 1/2, 0)": [136, 136, 150, 150, 163, 163, 200, 200, 225, 225, 264, 264, 295, 295, 341, 341, 389, 389, 445, 445, 464, 464, 569, 569, 692, 692, 777, 777, 919, 919]}, "dispersion_cm-1": {"(ζ, 0, 0)": {"ζ = 0": [0, 0, 0, 80, 84, 161, 166, 177, 180, 204, 227, 266, 276, 308, 313, 378, 381, 385, 403, 423, 451, 517, 559, 565, 601, 725, 766, 789, 953, 998], "ζ = 1/4*": [39, 48, 96, 97, 106, 141, 146, 158, 172, 217, 239, 261, 275, 302, 307, 375, 378, 390, 409, 425, 447, 498, 559, 565, 602, 725, 765, 827, 947, 999], "ζ = 1/2": [50, 90, 95, 105, 123, 143, 157, 166, 172, 212, 217, 259, 279, 293, 307, 372, 377, 393, 415, 428, 445, 477, 559, 567, 602, 724, 763, 869, 934, 1000]}, "(0, ζ, 0)": {"ζ = 0": [0, 0, 0, 80, 84, 161, 166, 170, 180, 204, 227, 234, 266, 313, 369, 378, 382, 385, 423, 442, 451, 503, 554, 601, 725, 733, 766, 769, 903, 953], "ζ = 1/4*": [84, 94, 119, 136, 147, 169, 180, 193, 197, 206, 228, 249, 274, 309, 351, 365, 386, 405, 432, 437, 441, 501, 545, 597, 696, 717, 766, 795, 907, 937], "ζ = 1/2": [136, 136, 150, 150, 163, 163, 200, 200, 225, 225, 264, 264, 295, 295, 341, 341, 389, 389, 445, 445, 464, 464, 569, 569, 692, 692, 777, 777, 919, 919]}, "(0, 0, ζ)": {"ζ = 0": [0, 0, 0, 80, 84, 161, 166, 180, 182, 204, 227, 242, 275, 308, 313, 378, 381, 382, 385, 423, 451, 512, 559, 601, 654, 725, 766, 814, 940, 953], "ζ = 1/4*": [30, 43, 64, 76, 84, 151, 161, 170, 181, 215, 228, 240, 269, 313, 323, 370, 380, 385, 395, 411, 457, 500, 562, 601, 654, 725, 768, 815, 942, 951], "ζ = 1/2": [59, 59, 67, 69, 124, 125, 142, 172, 184, 217, 232, 242, 262, 312, 345, 368, 379, 385, 393, 402, 470, 482, 565, 602, 654, 724, 770, 816, 945, 948]}}, "density_of_states": {"bin_width_cm-1": 50, "percent_of_modes": [0, 4, 11, 12, 9, 8, 6, 9, 8, 5, 2, 5, 2, 2, 3, 4, 2, 1, 5, 1]}, "mean_frequency_cm-1": 394, "mean_frequency_by_element_cm-1": {"Y": 175, "Mo": 266, "N": 510}, "debye_temperature_of_the_mean_frequency_K": 756, "widest_gap_cm-1": 22, "branch_groups": [{"branches": 28, "range_cm-1": [0, 881], "kinetic_energy_percent": {"N": 58, "Y": 21, "Mo": 21}}, {"branches": 2, "range_cm-1": [903, 1000], "kinetic_energy_percent": {"N": 94}}], "zero_point_energy_meV_per_atom": 73.3, "vibrational_free_energy_meV_per_atom": {"50 K": 73, "100 K": 72, "200 K": 63, "298 K": 48, "600 K": -34, "1000 K": -198}, "vibrational_entropy_J_per_K_mol_atoms": {"50 K": 1.0, "100 K": 4.4, "200 K": 11.9, "298 K": 18.4, "600 K": 33.0, "1000 K": 44.9}, "isochoric_heat_capacity_J_per_K_mol_atoms": {"50 K": 2.6, "100 K": 7.5, "200 K": 14.4, "298 K": 18.3, "600 K": 22.7, "1000 K": 24.1}, "isochoric_specific_heat_at_298_K_J_per_g_K": 0.402, "mean_on_site_force_constant_N_per_m": {"Y": 190, "Mo": 603, "N": 259}, "rms_displacement_along_one_axis_at_298_K_Å": {"Y": 0.069, "Mo": 0.061, "N": 0.083}, "rms_displacement_along_one_axis_at_0_K_Å": {"Y": 0.036, "Mo": 0.031, "N": 0.056}, "rms_displacement_by_axis_at_298_K_Å": {"Y": {"a": 0.071, "b": 0.065, "c": 0.072}, "Mo": {"a": 0.061, "b": 0.063, "c": 0.061}, "N": {"a": 0.085, "b": 0.074, "c": 0.09}}}, "ground_state": {"method": "r²SCAN", "program": "dft", "energy_above_hull_meV_per_atom": 17, "magnetic_order": "none"}, "notes_on_the_results": {"notes": ["The zone's boundary is listed only where a wave doubles the cell. The softest mode there has 55% of its kinetic energy on Y, 30% on Mo and 15% on N, and moves the atoms mostly along c. Y moves furthest.", "The remaining notes are on the crystal's structure and ground state.", "The crystal lies 17 meV per atom above another structure of this formula, one from the Materials Project in space group C2/c."]}, "run_times": {"this_property": ["r²SCAN single point, 21 runs (10 atoms, 144 k-points): 15 to 39 s each on 4 vCPUs, summing to 8.2 min.", "r²SCAN single point, 92 runs: from 10 s (20 atoms, 72 k-points) to 39 s (40 atoms, 36 k-points) on 16 vCPUs, summing to 29 min.", "r²SCAN DFPT permittivity and Born charges with their ground state (10 atoms, 96 k-points, further k-points of its own for the field's response): 21 s on 16 vCPUs (AMD EPYC).", "phonopy, phonon spectrum and thermal properties from given force constants (10 atoms): 3 s on 4 vCPUs (AMD EPYC).", "phonopy, phonon density of states from given force constants (10 atoms): 2 s on 4 vCPUs (AMD EPYC).", "phonopy, phonon dispersion from given force constants (10 atoms): 2 s on 4 vCPUs (AMD EPYC).", "Together these used 8.4 vCPU-hours."]}}